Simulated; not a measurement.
{"formula": "C8H14N4OS", "space_group": "P-1", "property": "electric field gradients and quadrupole couplings", "method": {"name": "r²SCAN+rVV10", "program": "dft", "known_error": "In our tests on 74 crystals, 83 quadrupole couplings of various elements lay typically 10% from the measured ones, and within 25% four times in five, though small ones can be far off."}, "notes": ["The gradients are for atoms at rest. Vzz is the tensor's principal value of largest size. A coupling is the size of eQVzz/h, for the isotope's tabulated quadrupole moment Q (Stone, IAEA, INDC(NDS)-0833, 2021). A site's number counts its element's sites in the structure's order.", "Our tests had no ²H, and no ¹⁴N in a molecule. Where water or a CH₃, NH₃ or NH₄ group turns, a measured coupling is an average, and can be far smaller.", "The remaining notes are on the crystal's structure and ground state.", "In a crystal of molecules, the gap in r²SCAN+rVV10 was typically 35 to 45% narrower than by G₀W₀ in our tests."], "caution": "Some of these results are doubtful; see the notes after them.", "structure": {"cell": {"a": 6.327, "b": 8.989, "c": 9.772, "alpha": 77.07, "beta": 77.61, "gamma": 69.31}, "sites": [["C", "2i", 0.0284, 0.1803, 0.4347], ["C", "2i", 0.0694, 0.7215, 0.3124], ["C", "2i", 0.1146, 0.6786, 0.1647], ["C", "2i", 0.1106, 0.2866, 0.8887], ["C", "2i", 0.2515, 0.4992, 0.1655], ["C", "2i", 0.2616, 0.6914, 0.3865], ["C", "2i", 0.2519, 0.7806, 0.0629], ["C", "2i", 0.385, 0.06, 0.2358], ["H", "2i", 0.0724, 0.3185, 0.9948], ["H", "2i", 0.1658, 0.4236, 0.2441], ["H", "2i", 0.1558, 0.909, 0.0574], ["H", "2i", 0.2107, 0.159, 0.8948], ["H", "2i", 0.2629, 0.4691, 0.0612], ["H", "2i", 0.2151, 0.3549, 0.8185], ["H", "2i", 0.2825, 0.7507, 0.9564], ["H", "2i", 0.4618, 0.8055, 0.5428], ["H", "2i", 0.4243, 0.4712, 0.187], ["H", "2i", 0.4164, 0.7573, 0.0958], ["H", "2i", 0.4271, 0.0376, 0.1265], ["H", "2i", 0.4468, 0.156, 0.2438], ["H", "2i", 0.4653, 0.9502, 0.3051], ["H", "2i", 0.4575, 0.6203, 0.6081], ["O", "2i", 0.4634, 0.6201, 0.3489], ["N", "2i", 0.141, 0.2131, 0.6313], ["N", "2i", 0.1958, 0.7537, 0.5131], ["N", "2i", 0.1951, 0.1646, 0.5024], ["N", "2i", 0.3589, 0.7388, 0.5967], ["S", "2i", 0.0774, 0.1217, 0.2698]], "relaxed_in": "r²SCAN+rVV10", "starting_structure": "a measured one from the Crystallography Open Database"}, "values": {"sites": {"C1": {"Vzz_1e21_V_per_m2": -2.07, "asymmetry": 0.56}, "C2": {"Vzz_1e21_V_per_m2": 2.24, "asymmetry": 0.7}, "C3": {"Vzz_1e21_V_per_m2": 0.75, "asymmetry": 0.8}, "C4": {"Vzz_1e21_V_per_m2": 0.81, "asymmetry": 0.6}, "C5": {"Vzz_1e21_V_per_m2": 0.86, "asymmetry": 0.56}, "C6": {"Vzz_1e21_V_per_m2": -2.89, "asymmetry": 0.96}, "C7": {"Vzz_1e21_V_per_m2": 0.79, "asymmetry": 0.35}, "C8": {"Vzz_1e21_V_per_m2": 2.83, "asymmetry": 0.19}, "H1": {"Vzz_1e21_V_per_m2": 2.78, "asymmetry": 0.03, "isotope": "2H", "quadrupole_coupling_size_MHz": 0.192, "highest_NQR_line_MHz": 0.146}, "H2": {"Vzz_1e21_V_per_m2": 2.8, "asymmetry": 0.04, "isotope": "2H", "quadrupole_coupling_size_MHz": 0.194, "highest_NQR_line_MHz": 0.147}, "H3": {"Vzz_1e21_V_per_m2": 2.8, "asymmetry": 0.03, "isotope": "2H", "quadrupole_coupling_size_MHz": 0.193, "highest_NQR_line_MHz": 0.146}, "H4": {"Vzz_1e21_V_per_m2": 2.84, "asymmetry": 0.04, "isotope": "2H", "quadrupole_coupling_size_MHz": 0.196, "highest_NQR_line_MHz": 0.149}, "H5": {"Vzz_1e21_V_per_m2": 2.78, "asymmetry": 0.03, "isotope": "2H", "quadrupole_coupling_size_MHz": 0.192, "highest_NQR_line_MHz": 0.146}, "H6": {"Vzz_1e21_V_per_m2": 2.75, "asymmetry": 0.04, "isotope": "2H", "quadrupole_coupling_size_MHz": 0.19, "highest_NQR_line_MHz": 0.144}, "H7": {"Vzz_1e21_V_per_m2": 2.77, "asymmetry": 0.03, "isotope": "2H", "quadrupole_coupling_size_MHz": 0.191, "highest_NQR_line_MHz": 0.145}, "H8": {"Vzz_1e21_V_per_m2": 3.22, "asymmetry": 0.19, "isotope": "2H", "quadrupole_coupling_size_MHz": 0.223, "highest_NQR_line_MHz": 0.177}, "H9": {"Vzz_1e21_V_per_m2": 2.82, "asymmetry": 0.02, "isotope": "2H", "quadrupole_coupling_size_MHz": 0.195, "highest_NQR_line_MHz": 0.147}, "H10": {"Vzz_1e21_V_per_m2": 2.77, "asymmetry": 0.02, "isotope": "2H", "quadrupole_coupling_size_MHz": 0.192, "highest_NQR_line_MHz": 0.145}, "H11": {"Vzz_1e21_V_per_m2": 2.83, "asymmetry": 0.05, "isotope": "2H", "quadrupole_coupling_size_MHz": 0.196, "highest_NQR_line_MHz": 0.149}, "H12": {"Vzz_1e21_V_per_m2": 2.8, "asymmetry": 0.04, "isotope": "2H", "quadrupole_coupling_size_MHz": 0.194, "highest_NQR_line_MHz": 0.147}, "H13": {"Vzz_1e21_V_per_m2": 2.76, "asymmetry": 0.03, "isotope": "2H", "quadrupole_coupling_size_MHz": 0.19, "highest_NQR_line_MHz": 0.144}, "H14": {"Vzz_1e21_V_per_m2": 3.24, "asymmetry": 0.2, "isotope": "2H", "quadrupole_coupling_size_MHz": 0.224, "highest_NQR_line_MHz": 0.179}, "O": {"Vzz_1e21_V_per_m2": -15.2, "asymmetry": 0.21, "isotope": "17O", "quadrupole_coupling_size_MHz": 9.39, "highest_NQR_line_MHz": 2.79}, "N1": {"Vzz_1e21_V_per_m2": -12.1, "asymmetry": 0.03, "Vzz_axis": "at 48° to its shortest bond (to C)", "isotope": "14N", "quadrupole_coupling_size_MHz": 5.96, "highest_NQR_line_MHz": 4.51}, "N2": {"Vzz_1e21_V_per_m2": -7.55, "asymmetry": 0.58, "Vzz_axis": "at 89° to its shortest bond (to C)", "isotope": "14N", "quadrupole_coupling_size_MHz": 3.73, "highest_NQR_line_MHz": 3.34}, "N3": {"Vzz_1e21_V_per_m2": -8.33, "asymmetry": 0.79, "Vzz_axis": "at 49° to its shortest bond (to C)", "isotope": "14N", "quadrupole_coupling_size_MHz": 4.12, "highest_NQR_line_MHz": 3.9}, "N4": {"Vzz_1e21_V_per_m2": -12.0, "asymmetry": 0.9, "Vzz_axis": "at 62° to the line to its nearest atom, an H", "isotope": "14N", "quadrupole_coupling_size_MHz": 5.93, "highest_NQR_line_MHz": 5.78}, "S": {"Vzz_1e21_V_per_m2": -21.7, "asymmetry": 0.9, "isotope": "33S", "quadrupole_coupling_size_MHz": 36.5, "highest_NQR_line_MHz": 20.5}}}, "ground_state": {"method": "r²SCAN+rVV10", "program": "dft", "energy_above_hull_meV_per_atom": 236, "magnetic_order": "none"}, "notes_on_the_results": {"notes": ["By Löwdin's projections, N1's p orbital along the axis of Vzz holds 1.59 electrons, and the two across it 1.06 each on average; N3's p orbital along the axis of Vzz holds 1.55 electrons, and the two across it 1.14 each on average; N4's p orbital along the axis of Vzz holds 1.77 electrons, and the two across it 1.16 each on average. These counts move charge from anions to cations, so they compare only between sites with like neighbours, and to about 0.03 electron. In our tests such counts followed large changes of a gradient, but not always those of about 10%.", "Where the asymmetry is near 1, Vzz's sign and axis say little.", "The remaining notes are on the crystal's structure and ground state.", "Its volume ends 8% smaller than in the measured structure from which it began. The calculation leaves out thermal and zero-point expansion."]}, "run_times": {"this_property": ["r²SCAN+rVV10 single point with electric field gradients (56 atoms, 90 k-points): 18 s on 16 vCPUs (AMD EPYC).", "r²SCAN+rVV10 single point (56 atoms, 90 k-points): 33 s on 16 vCPUs (AMD EPYC).", "Together these used 14 vCPU-minutes."]}}